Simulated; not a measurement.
{"formula": "ScPtZn2", "space_group": "Pmmn", "property": "Bader charges", "method": {"name": "r²SCAN, with Bader's analysis of the density", "program": "our DFT code", "known_error": "In our tests on over 100 crystals, our DFT code's and VASP's mean charges of an element differed by 0.01 e in the median, and by about 0.3 e at most, in perchlorates, where our DFT code's match a calculation with all the electrons."}, "notes": ["A Bader charge is not an oxidation state: in a salt it's usually smaller, and in an alloy it also counts how the atoms share the space.", "Our own script averages the atoms' charges, and gives any maximum of the density on a bond between two like atoms of a non-metal or metalloid to those atoms.", "Electrons between the atoms, as in an electride, count as an atom's unless the density has a maximum there.", "The values leave out spin–orbit coupling."], "values": {"mean_charges_e": {"Sc": 1.59, "Pt": -1.56, "Zn": -0.01}, "mean_basin_volumes_Å3": {"Sc": 10.3, "Pt": 23.5, "Zn": 14.3}}, "structure": {"origin_choice": 2, "cell": {"a": 4.539, "b": 5.809, "c": 4.726}, "sites": [["Sc", "2a", 0.25, 0.25, 0.1461], ["Pt", "2b", 0.25, 0.75, 0.1869], ["Zn", "4e", 0.25, 0.5093, 0.6631]], "relaxed_in": "r²SCAN", "starting_structure": "a calculated one from the Open Quantum Materials Database"}, "ground_state": {"method": "r²SCAN", "program": "our DFT code", "energy_above_hull_meV_per_atom": 24, "magnetic_order": "none"}, "run_times": {"this_property": ["Our DFT code, r²SCAN single point with Bader charges (8 atoms, 672 k-points): 35 s on 4 vCPUs (AMD EPYC)."]}}